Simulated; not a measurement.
{"material": "amorphous SiO₂/largely crystalline HfO₂ with an oxide layer of 50% Sr and 50% V", "family": "dipole layers between amorphous silica and largely crystalline hafnia", "design": {"dopant": "V", "codopant": "Sr", "share": 50}, "added_cations_1e14_per_cm2": {"Sr": 3.63, "V": 3.63}, "method": "Learned potentials made this structure. NEP89 quenched the two films, and PET-MAD relaxed them, and then, with every mass set to 25 u, melted the middle of the stack at 5000 K, held it at 3200 K for 4.5 ps, cooled it to 1400 K in 9 ps and then to 100 K, and relaxed it. r²SCAN at 500 eV (PAW, Γ point, dipole correction) then relaxed it for up to 12 steps, towards 0.12 eV/Å. Atoms tagged 0 stayed where the potentials put them, and those tagged 2 moved as one body. The undoped stacks' and crystalline oxides' values were calculated beforehand in the DFT code, with the same PAW files. A threshold shift is the vacuum step of a blank, which is the same stack with a layer of HfO₂, less this stack's.", "check_against_measurements": "This method missed its check: for six elements, differences between mean shifts were 0.32 V off, where 0.25 was allowed and predicting no change gives 0.44. That supports a large change's direction, and not its size. The other quantities are unchecked. Measured with Sr alone, in other stacks: the most negative of five caps of unknown dose (Kirsch et al., Applied Physics Letters, 2008), whose shifts were 0.25 to 0.6 V in size (Sivasubramani et al., VLSI Symposium 2007). No measured shift was compared for V.", "limits": "There is no silicon channel, gate metal or fixed charge, and the layer was put at the interface by hand. The potentials have no explicit long-range electrostatics. PET-MAD's energies favour large dipoles more than r²SCAN's do, so it probably exaggerates differences between layers. The slab's free faces can set its gap. The melt's height is fixed by an assumed volume for each oxide, which the added thickness mostly repeats.", "note": "This is one small glass. Its step scatters from glass to glass by 0.6 to 1.2 V, depending on the layer, so only the mean of many is a prediction. A state's shares are as the DFT code divides it among the atoms, and another division would give other shares.", "zero_of_the_shifts": "The blank only adds HfO₂ to HfO₂, which should shift nothing, yet its vacuum step lies 0.26 ± 0.05 V from that of the stack with no layer, for an unknown cause. So the zero of these shifts is unsure by about that much, and those from the blank were mostly more negative than the measured ones.", "threshold_shift_of_all_cells_V": {"mean": -0.648, "standard_error": 0.08, "cells": 126, "mean_from_the_stack_with_no_layer": -0.387}, "r2SCAN": {"vacuum_step_hafnia_less_silica_eV": -1.584, "slab_gap_eV": 2.024, "highest_filled_state_shares": {"O": 0.94, "Si": 0.04, "Hf": 0.0, "Sr": 0.01, "V": 0.0}, "lowest_empty_state_shares": {"O": 0.22, "Si": 0.0, "Hf": 0.04, "Sr": 0.0, "V": 0.74}, "threshold_shift_V": 0.53, "largest_force_left_eV_per_angstrom": 0.115, "dopants": {"Sr": {"effective_coordination_number": 5.02, "oxygen_bond_angstrom": 2.498, "share_of_its_oxygens_on_Si": 0.12, "share_of_its_oxygens_on_Hf": 0.62}, "V": {"effective_coordination_number": 4.14, "oxygen_bond_angstrom": 1.744, "share_of_its_oxygens_on_Si": 0.22, "share_of_its_oxygens_on_Hf": 0.56}}, "Si_O_Si_bridges": 45, "oxygens_on_one_Si": 6, "O_O_bonds": 0}, "structure_from_the_learned_potentials": {"cell_angstrom": [10.5, 10.5, 30.0], "elements": "O Si O O O Si Si Si Si O O Si O O Si O O Si O O O Si O O O O O Si Si Si O O O O O Si O Si O Si O O O Si Si O O O Si Si O O Si O Si O O O O O O Si O O Si O O O O O O Si Hf O O Hf O Hf O Hf O O Hf O Hf O O O O O Hf Hf Hf O O Hf O O O Hf O Hf O Hf O O O O Hf Hf Hf Hf O Hf O O O Hf O O O O O Hf O Hf O O O O Hf O O O O Hf O O O O O Hf O O Sr Sr O O O O V O O O V V V O O O O O O O Sr Sr", "tags": "0001011010000111101011011110001101000101110000011001111010000110010101112222112111222211111122212211222211112211122221122121221111122111212222111111111111111111111111", "positions_angstrom": [[9.705, 2.914, 5.54], [5.353, 4.503, 6.951], [2.316, 9.972, 6.065], [6.305, 2.92, 10.445], [0.91, 6.389, 7.88], [9.266, 6.089, 12.133], [6.105, 0.095, 11.763], [0.956, 6.766, 6.281], [2.393, 8.544, 11.26], [6.154, 0.969, 8.146], [7.594, 1.298, 5.978], [10.492, 2.656, 8.69], [0.578, 3.699, 7.595], [6.843, 7.673, 10.827], [4.858, 2.49, 11.071], [1.782, 7.371, 10.277], [2.216, 9.935, 10.378], [9.18, 1.547, 6.316], [5.496, 10.151, 10.327], [6.654, 5.392, 6.571], [1.499, 3.129, 11.605], [10.474, 8.519, 13.237], [1.204, 1.643, 9.068], [1.37, 8.749, 12.515], [7.731, 5.981, 12.656], [5.241, 1.429, 12.253], [4.68, 3.541, 18.681], [7.882, 5.614, 7.577], [3.874, 9.891, 6.601], [2.011, 6.292, 9.066], [10.058, 6.951, 13.238], [9.214, 6.668, 10.594], [5.508, 2.968, 6.434], [5.97, 5.354, 10.763], [10.183, 0.298, 5.967], [0.75, 9.684, 6.53], [4.953, 0.424, 5.898], [8.127, 7.607, 9.793], [9.308, 1.839, 7.915], [2.489, 4.416, 11.372], [10.259, 0.305, 10.534], [3.974, 3.686, 11.667], [0.666, 5.363, 5.458], [6.073, 1.426, 6.58], [3.725, 6.947, 6.763], [9.153, 5.271, 6.732], [5.13, 4.514, 8.572], [2.227, 4.86, 9.807], [10.392, 3.23, 11.596], [10.303, 4.247, 6.273], [4.221, 5.457, 6.306], [9.843, 3.162, 10.08], [1.029, 0.094, 9.511], [7.661, 0.445, 11.481], [6.329, 4.308, 9.632], [3.804, 10.355, 8.165], [9.931, 2.174, 12.769], [2.442, 7.147, 5.828], [4.506, 8.368, 6.526], [0.769, 9.697, 8.163], [0.193, 8.203, 6.064], [6.426, 6.441, 11.815], [5.92, 9.664, 13.084], [7.91, 7.113, 8.227], [4.909, 0.551, 9.115], [3.859, 8.415, 11.881], [7.689, 4.542, 8.798], [4.123, 1.787, 9.822], [3.37, 6.848, 8.36], [1.517, 1.2, 14.61], [8.602, 9.132, 9.749], [8.947, 10.052, 11.051], [0.856, 6.607, 24.103], [0.848, 2.605, 22.535], [0.856, 5.13, 22.72], [4.354, 1.353, 24.116], [2.638, 1.296, 20.121], [4.27, 7.569, 20.299], [2.606, 5.456, 24.536], [0.92, 2.53, 20.154], [2.548, 6.536, 20.258], [7.655, 6.292, 18.716], [6.104, 4.016, 23.009], [6.106, 0.205, 24.542], [0.852, 1.35, 24.115], [7.852, 10.384, 22.721], [0.845, 8.91, 18.957], [2.58, 3.666, 20.894], [9.776, 1.344, 20.557], [7.794, 3.752, 18.885], [6.087, 5.098, 19.29], [0.464, 10.4, 16.128], [7.854, 6.606, 24.106], [4.351, 7.854, 22.528], [0.854, 10.385, 22.714], [9.383, 5.055, 18.984], [2.603, 2.647, 24.49], [7.849, 2.606, 22.53], [10.47, 9.045, 14.763], [9.644, 10.234, 19.196], [6.107, 7.896, 24.483], [7.853, 1.355, 24.114], [4.355, 10.381, 22.727], [2.604, 4.015, 23.014], [9.729, 6.534, 20.287], [2.239, 9.806, 16.772], [0.57, 3.929, 18.674], [9.682, 1.555, 15.508], [6.104, 9.268, 23.011], [9.603, 9.271, 23.0], [2.479, 10.199, 18.845], [1.075, 4.708, 16.685], [4.634, 2.926, 15.696], [4.355, 6.601, 24.111], [2.598, 7.899, 24.481], [9.596, 2.651, 24.492], [7.85, 7.856, 22.521], [0.994, 7.663, 20.499], [9.971, 5.821, 17.203], [9.605, 5.461, 24.534], [4.353, 5.13, 22.72], [4.769, 6.38, 18.617], [9.604, 7.902, 24.471], [4.228, 2.514, 20.47], [4.351, 2.602, 22.531], [2.603, 9.267, 23.006], [0.711, 0.973, 18.479], [2.524, 5.806, 16.128], [9.563, 3.817, 20.821], [6.135, 8.976, 20.709], [7.842, 7.595, 20.431], [9.605, 0.207, 24.531], [6.104, 5.455, 24.534], [9.459, 9.812, 17.187], [6.109, 6.395, 20.811], [8.012, 2.464, 20.434], [2.6, 0.204, 24.535], [6.097, 3.603, 20.871], [7.854, 5.134, 22.718], [0.856, 7.856, 22.517], [6.101, 2.647, 24.485], [9.602, 4.018, 23.015], [3.878, 1.112, 17.587], [9.559, 9.026, 20.912], [3.813, 4.958, 14.174], [3.842, 7.734, 16.75], [9.278, 9.231, 12.397], [4.014, 8.92, 18.843], [5.809, 7.844, 15.021], [5.255, 6.567, 12.908], [0.179, 2.248, 14.387], [6.025, 9.974, 17.627], [2.332, 3.12, 17.049], [7.813, 0.853, 19.178], [3.948, 2.743, 17.231], [6.405, 10.189, 19.186], [4.907, 8.268, 13.596], [3.546, 8.719, 14.439], [2.565, 9.079, 20.906], [2.366, 5.495, 12.495], [7.925, 8.897, 18.949], [9.901, 4.642, 12.15], [0.569, 3.829, 14.933], [5.452, 0.944, 19.987], [8.158, 7.898, 16.662], [3.87, 0.549, 15.014]]}, "structure_after_r2SCAN": {"cell_angstrom": [10.5, 10.5, 30.0], "elements": "O Si O O O Si Si Si Si O O Si O O Si O O Si O O O Si O O O O O Si Si Si O O O O O Si O Si O Si O O O Si Si O O O Si Si O O Si O Si O O O O O O Si O O Si O O O O O O Si Hf O O Hf O Hf O Hf O O Hf O Hf O O O O O Hf Hf Hf O O Hf O O O Hf O Hf O Hf O O O O Hf Hf Hf Hf O Hf O O O Hf O O O O O Hf O Hf O O O O Hf O O O O Hf O O O O O Hf O O Sr Sr O O O O V O O O V V V O O O O O O O Sr Sr", "tags": "0001011010000111101011011110001101000101110000011001111010000110010101112222112111222211111122212211222211112211122221122121221111122111212222111111111111111111111111", "positions_angstrom": [[9.705, 2.914, 5.54], [5.353, 4.503, 6.951], [2.316, 9.972, 6.065], [6.236, 2.858, 10.39], [0.91, 6.389, 7.88], [9.165, 6.256, 12.14], [6.094, 0.137, 11.753], [0.956, 6.766, 6.281], [2.254, 8.577, 11.224], [6.154, 0.969, 8.146], [7.594, 1.298, 5.978], [10.492, 2.656, 8.69], [0.578, 3.699, 7.595], [6.668, 7.653, 10.644], [4.791, 2.482, 11.057], [1.719, 7.389, 10.248], [2.179, 9.965, 10.364], [9.18, 1.547, 6.316], [5.483, 10.157, 10.333], [6.654, 5.392, 6.571], [1.351, 3.234, 11.676], [10.355, 8.616, 13.21], [1.204, 1.643, 9.068], [1.257, 8.827, 12.476], [7.646, 6.32, 12.713], [5.183, 1.424, 12.253], [3.896, 4.074, 18.434], [7.882, 5.614, 7.577], [3.874, 9.891, 6.601], [2.011, 6.292, 9.066], [10.052, 7.023, 13.245], [9.144, 6.835, 10.608], [5.508, 2.968, 6.434], [6.125, 5.22, 10.889], [10.183, 0.298, 5.967], [0.75, 9.684, 6.53], [4.953, 0.424, 5.898], [8.034, 7.678, 9.75], [9.308, 1.839, 7.915], [2.428, 4.438, 11.382], [10.21, 0.305, 10.494], [3.884, 3.667, 11.632], [0.666, 5.363, 5.458], [6.073, 1.426, 6.58], [3.725, 6.947, 6.763], [9.153, 5.271, 6.732], [5.13, 4.514, 8.572], [2.197, 4.865, 9.806], [10.251, 3.371, 11.546], [10.303, 4.247, 6.273], [4.221, 5.457, 6.306], [9.812, 3.241, 10.013], [0.993, 0.106, 9.494], [7.63, 0.542, 11.471], [6.336, 4.278, 9.638], [3.804, 10.355, 8.165], [9.632, 2.296, 12.609], [2.442, 7.147, 5.828], [4.506, 8.368, 6.526], [0.769, 9.697, 8.163], [0.193, 8.203, 6.064], [6.336, 6.522, 11.767], [5.988, 9.573, 12.991], [7.91, 7.113, 8.227], [4.909, 0.551, 9.115], [3.733, 8.462, 11.848], [7.689, 4.542, 8.798], [4.066, 1.751, 9.819], [3.37, 6.848, 8.36], [0.976, 1.621, 14.703], [8.436, 9.226, 9.686], [8.862, 10.106, 10.983], [0.089, 7.036, 23.76], [0.081, 3.034, 22.192], [0.089, 5.559, 22.376], [3.587, 1.782, 23.773], [1.793, 1.747, 19.87], [3.584, 8.032, 20.015], [1.838, 5.885, 24.192], [0.158, 3.042, 19.873], [1.827, 7.016, 19.86], [6.92, 6.713, 18.426], [5.336, 4.445, 22.666], [5.339, 0.634, 24.199], [0.085, 1.779, 23.772], [7.085, 10.812, 22.378], [0.116, 9.33, 18.649], [1.82, 4.135, 20.562], [9.039, 1.797, 20.094], [7.039, 4.166, 18.558], [5.354, 5.546, 19.01], [-0.106, 10.726, 16.037], [7.087, 7.035, 23.763], [3.584, 8.283, 22.185], [0.087, 10.814, 22.371], [8.633, 5.476, 18.671], [1.836, 3.076, 24.147], [7.082, 3.035, 22.187], [10.26, 9.266, 14.662], [8.807, 10.647, 18.799], [5.339, 8.325, 24.14], [7.086, 1.784, 23.771], [3.588, 10.81, 22.384], [1.837, 4.443, 22.671], [8.988, 6.97, 19.953], [1.734, 10.139, 16.605], [-0.163, 4.373, 18.334], [8.988, 1.715, 15.244], [5.337, 9.697, 22.668], [8.836, 9.7, 22.657], [1.773, 10.612, 18.637], [0.363, 5.248, 16.36], [4.099, 3.314, 15.562], [3.588, 7.03, 23.768], [1.831, 8.328, 24.138], [8.829, 3.079, 24.149], [7.083, 8.285, 22.178], [0.24, 8.06, 20.149], [9.225, 6.308, 16.923], [8.838, 5.89, 24.19], [3.586, 5.559, 22.377], [4.074, 6.871, 18.336], [8.837, 8.33, 24.128], [3.457, 2.928, 20.145], [3.584, 3.031, 22.187], [1.836, 9.696, 22.663], [-0.009, 1.265, 17.991], [1.829, 6.328, 15.82], [8.808, 4.244, 20.491], [5.388, 9.409, 20.475], [7.052, 8.076, 20.088], [8.838, 0.635, 24.188], [5.337, 5.884, 24.191], [8.729, 10.057, 16.862], [5.364, 6.818, 20.536], [7.228, 2.857, 20.076], [1.832, 0.633, 24.191], [5.337, 4.024, 20.548], [7.086, 5.562, 22.375], [0.089, 8.284, 22.174], [5.334, 3.076, 24.142], [8.835, 4.447, 22.672], [3.032, 1.662, 17.478], [8.712, 9.47, 20.515], [3.635, 5.412, 14.252], [3.19, 8.181, 16.49], [9.154, 9.21, 12.289], [3.574, 9.531, 18.633], [5.197, 7.693, 14.975], [5.102, 6.697, 12.746], [-0.427, 2.524, 14.303], [5.21, 10.676, 17.114], [1.666, 3.712, 16.679], [6.984, 1.222, 18.9], [3.222, 3.249, 17.008], [5.468, 10.575, 18.722], [4.682, 8.453, 13.45], [3.428, 9.266, 14.214], [1.845, 9.507, 20.547], [2.304, 5.58, 12.437], [6.931, 9.319, 18.52], [9.689, 4.767, 12.054], [-0.309, 4.161, 14.804], [4.662, 1.385, 19.652], [7.48, 8.105, 16.278], [3.379, 0.959, 14.994]]}, "run_times": ["melt and quench of 2 cells with the learned potential PET-MAD, 64 runs (166 atoms): 2,007 to 5,670 s each on 4 vCPUs (AMD EPYC, Intel Xeon).", "r²SCAN relaxation, 128 runs (166 atoms): 115 to 1,144 s each on 16 vCPUs (AMD EPYC, Intel Xeon).", "HSE06 single point, 4 runs (166 atoms): 723 to 1,045 s each on 16 vCPUs (AMD EPYC, Intel Xeon)."]}